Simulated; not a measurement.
{"material": "amorphous SiO₂/largely crystalline HfO₂ with an oxide layer of 75% Zr and 25% Hg", "family": "dipole layers between amorphous silica and largely crystalline hafnia", "design": {"dopant": "Zr", "codopant": "Hg", "share": 25}, "added_cations_1e14_per_cm2": {"Hg": 1.81, "Zr": 5.44}, "method": "Learned potentials made this structure. NEP89 quenched the two films, and PET-MAD relaxed them, and then, with every mass set to 25 u, melted the middle of the stack at 5000 K, held it at 3200 K for 4.5 ps, cooled it to 1400 K in 9 ps and then to 100 K, and relaxed it. r²SCAN at 500 eV (PAW, Γ point, dipole correction) then relaxed it for up to 12 steps, towards 0.12 eV/Å. Atoms tagged 0 stayed where the potentials put them, and those tagged 2 moved as one body. The undoped stacks' and crystalline oxides' values were calculated beforehand in the DFT code, with the same PAW files. A threshold shift is the vacuum step of a blank, which is the same stack with a layer of HfO₂, less this stack's.", "check_against_measurements": "This method missed its check: for six elements, differences between mean shifts were 0.32 V off, where 0.25 was allowed and predicting no change gives 0.44. That supports a large change's direction, and not its size. The other quantities are unchecked. No measured shift was compared for Hg. No measured shift was compared for Zr.", "limits": "There is no silicon channel, gate metal or fixed charge, and the layer was put at the interface by hand. The potentials have no explicit long-range electrostatics. PET-MAD's energies favour large dipoles more than r²SCAN's do, so it probably exaggerates differences between layers. The slab's free faces can set its gap. The melt's height is fixed by an assumed volume for each oxide, which the added thickness mostly repeats.", "note": "This is one small glass. Its step scatters from glass to glass by 0.6 to 1.2 V, depending on the layer, so only the mean of many is a prediction. A state's shares are as the DFT code divides it among the atoms, and another division would give other shares.", "zero_of_the_shifts": "The blank only adds HfO₂ to HfO₂, which should shift nothing, yet its vacuum step lies 0.26 ± 0.05 V from that of the stack with no layer, for an unknown cause. So the zero of these shifts is unsure by about that much, and those from the blank were mostly more negative than the measured ones.", "threshold_shift_of_all_cells_V": {"mean": -0.465, "standard_error": 0.078, "cells": 104, "mean_from_the_stack_with_no_layer": -0.166}, "left_out_of_the_mean_because": "the gap was under 0.2 eV", "r2SCAN": {"vacuum_step_hafnia_less_silica_eV": -2.042, "slab_gap_eV": 0.007, "highest_filled_state_shares": {"O": 0.94, "Si": 0.0, "Hf": 0.03, "Hg": 0.01, "Zr": 0.01}, "lowest_empty_state_shares": {"O": 0.89, "Si": 0.01, "Hf": 0.02, "Hg": 0.08, "Zr": 0.01}, "threshold_shift_V": 0.765, "largest_force_left_eV_per_angstrom": 0.101, "dopants": {"Hg": {"effective_coordination_number": 1.13, "oxygen_bond_angstrom": 2.077, "share_of_its_oxygens_on_Si": 0.5, "share_of_its_oxygens_on_Hf": 0.5}, "Zr": {"effective_coordination_number": 5.15, "oxygen_bond_angstrom": 2.08, "share_of_its_oxygens_on_Si": 0.48, "share_of_its_oxygens_on_Hf": 0.56}}, "Si_O_Si_bridges": 40, "oxygens_on_one_Si": 17, "O_O_bonds": 0}, "structure_from_the_learned_potentials": {"cell_angstrom": [10.5, 10.5, 29.0], "elements": "O O O O O O Si O Si Si Si O O O O O Si Si Si O O O O O O Si Si Si O O O Si O O O O Si O O O O Si O O O O Si Si O O Si Si O O Si O O O O O Si Si Si Si O O O Si O O O Si O O Hf O O Hf Hf Hf O O O Hf O O O O Hf O O O Hf O O Hf O O O O Hf O Hf O O Hf O O O O O O Hf Hf Hf O Hf Hf O O O Hf Hf O Hf O O O Hf O Hf O O O O O O O O Hf Hf O O Hf Hg O O O O O O O Zr O O O Zr Zr O Zr O O Zr O Zr Hg", "tags": "0100011001001011101011011001110111101000011011110111000011000001101010102222111211211221221221212221112212222111221111111222111212112121212222111111111111111111111111", "positions_angstrom": [[2.609, 7.785, 8.149], [6.836, 6.894, 12.358], [5.663, 5.964, 8.366], [4.306, 8.141, 6.2], [8.296, 1.01, 6.037], [5.477, 9.888, 18.178], [9.035, 3.681, 11.27], [8.242, 5.737, 7.361], [5.286, 4.387, 8.299], [9.259, 6.305, 16.074], [10.488, 8.053, 6.314], [6.395, 3.799, 7.29], [5.63, 2.91, 12.468], [2.153, 3.563, 5.58], [5.61, 3.39, 9.54], [2.218, 0.121, 8.006], [4.677, 6.15, 14.971], [8.825, 5.439, 5.874], [1.232, 8.057, 9.079], [3.838, 4.085, 7.637], [4.156, 1.346, 9.255], [6.043, 7.136, 14.984], [0.274, 1.742, 5.87], [8.218, 2.48, 11.984], [10.266, 7.61, 15.783], [6.728, 1.001, 6.367], [0.624, 3.317, 6.115], [3.593, 10.363, 8.909], [7.692, 6.991, 9.683], [0.695, 9.502, 9.684], [6.477, 1.127, 7.995], [5.72, 1.755, 9.311], [8.315, 9.191, 17.723], [6.419, 1.152, 10.636], [0.933, 6.063, 13.239], [6.797, 8.0, 7.384], [0.507, 3.258, 9.223], [1.538, 8.068, 5.796], [9.853, 0.628, 8.065], [2.889, 5.972, 6.125], [6.051, 10.086, 5.943], [7.279, 7.31, 13.862], [1.024, 1.758, 9.618], [4.785, 4.361, 5.22], [3.761, 5.369, 11.055], [1.478, 4.27, 9.938], [10.163, 0.593, 14.826], [0.797, 0.366, 8.847], [9.567, 6.902, 5.576], [9.46, 3.346, 9.734], [7.337, 10.306, 14.439], [8.08, 6.634, 11.241], [9.976, 4.324, 5.545], [4.895, 9.647, 8.265], [7.15, 6.618, 8.178], [6.222, 2.207, 5.383], [8.574, 6.503, 14.427], [1.296, 7.093, 10.334], [7.487, 4.775, 5.111], [0.604, 3.731, 7.669], [3.409, 4.463, 6.103], [5.507, 8.925, 6.946], [6.265, 3.812, 5.67], [6.74, 1.822, 12.095], [3.231, 9.528, 10.222], [0.049, 7.833, 7.966], [7.877, 6.674, 16.913], [2.859, 7.511, 6.565], [9.33, 7.406, 11.884], [9.984, 9.557, 5.965], [6.268, 9.854, 15.559], [9.77, 0.587, 6.458], [8.864, 3.654, 21.875], [1.872, 8.906, 21.882], [7.115, 10.319, 22.36], [3.615, 1.26, 23.889], [3.658, 4.858, 20.264], [6.702, 8.43, 16.99], [2.152, 3.36, 19.742], [5.366, 2.406, 23.463], [1.839, 10.149, 18.368], [7.315, 4.822, 20.112], [3.62, 8.951, 23.84], [1.518, 8.838, 16.368], [4.322, 1.921, 16.743], [1.868, 6.184, 22.072], [7.118, 6.51, 23.884], [9.987, 5.809, 17.608], [7.116, 5.069, 22.358], [1.867, 3.656, 21.877], [3.784, 6.237, 16.296], [5.37, 3.652, 21.876], [3.616, 10.318, 22.363], [0.2, 2.083, 14.469], [8.866, 8.903, 21.878], [0.289, 1.026, 18.438], [0.118, 6.51, 23.886], [5.365, 0.932, 22.074], [7.117, 1.261, 23.884], [6.956, 10.063, 20.369], [3.846, 3.763, 16.454], [9.608, 2.99, 17.914], [8.866, 2.407, 23.46], [3.618, 3.701, 23.834], [9.994, 4.844, 15.459], [1.869, 7.655, 23.464], [1.867, 0.933, 22.074], [0.116, 1.261, 23.887], [3.619, 6.508, 23.885], [2.148, 4.793, 18.22], [10.42, 9.931, 13.734], [7.453, 7.652, 19.766], [0.117, 10.32, 22.362], [3.617, 5.069, 22.358], [8.722, 9.379, 19.672], [0.318, 0.112, 16.308], [3.833, 0.517, 18.128], [5.484, 3.632, 19.736], [8.915, 0.884, 19.098], [2.52, 3.879, 12.893], [1.713, 2.39, 17.889], [5.368, 7.656, 23.46], [1.867, 2.406, 23.462], [0.116, 8.952, 23.838], [3.638, 6.296, 18.436], [5.36, 7.381, 18.174], [10.251, 7.751, 19.645], [8.867, 0.93, 22.072], [1.746, 8.649, 19.75], [5.365, 8.904, 21.875], [5.413, 8.692, 19.822], [3.697, 10.054, 20.152], [5.368, 6.181, 22.07], [4.087, 6.334, 13.51], [7.114, 8.952, 23.834], [2.04, 7.596, 17.947], [7.117, 3.703, 23.836], [6.88, 2.326, 19.615], [0.114, 3.703, 23.833], [0.117, 5.071, 22.359], [8.868, 7.656, 23.463], [8.868, 6.182, 22.072], [1.993, 3.925, 15.647], [0.536, 4.126, 17.124], [3.881, 10.338, 14.555], [8.128, 5.008, 11.25], [4.988, 4.488, 14.926], [8.545, 0.659, 15.06], [4.903, 4.526, 18.008], [1.82, 8.363, 14.534], [3.32, 9.844, 16.484], [0.211, 10.106, 20.234], [8.923, 6.245, 19.338], [10.381, 3.953, 12.102], [10.251, 4.882, 20.184], [0.438, 2.262, 20.092], [10.462, 7.845, 13.668], [4.391, 4.475, 12.643], [3.549, 7.546, 20.028], [1.801, 5.504, 11.385], [7.843, 8.835, 13.89], [6.705, 0.624, 13.191], [0.742, 3.979, 13.946], [3.839, 2.279, 19.526], [8.807, 2.854, 19.821], [3.583, 10.174, 12.092]]}, "structure_after_r2SCAN": {"cell_angstrom": [10.5, 10.5, 29.0], "elements": "O O O O O O Si O Si Si Si O O O O O Si Si Si O O O O O O Si Si Si O O O Si O O O O Si O O O O Si O O O O Si Si O O Si Si O O Si O O O O O Si Si Si Si O O O Si O O O Si O O Hf O O Hf Hf Hf O O O Hf O O O O Hf O O O Hf O O Hf O O O O Hf O Hf O O Hf O O O O O O Hf Hf Hf O Hf Hf O O O Hf Hf O Hf O O O Hf O Hf O O O O O O O O Hf Hf O O Hf Hg O O O O O O O Zr O O O Zr Zr O Zr O O Zr O Zr Hg", "tags": "0100011001001011101011011001110111101000011011110111000011000001101010102222111211211221221221212221112212222111221111111222111212112121212222111111111111111111111111", "positions_angstrom": [[2.609, 7.785, 8.149], [6.934, 6.945, 12.391], [5.663, 5.964, 8.366], [4.306, 8.141, 6.2], [8.296, 1.01, 6.037], [5.588, 9.987, 18.142], [9.132, 3.742, 11.308], [8.242, 5.737, 7.361], [5.286, 4.387, 8.299], [9.458, 6.4, 16.08], [10.488, 8.053, 6.314], [6.395, 3.799, 7.29], [5.757, 3.005, 12.486], [2.153, 3.563, 5.58], [5.614, 3.403, 9.549], [2.228, 0.148, 7.996], [4.825, 6.265, 14.969], [8.825, 5.439, 5.874], [1.236, 8.064, 9.06], [3.838, 4.085, 7.637], [4.184, 1.335, 9.302], [6.22, 7.222, 15.024], [0.274, 1.742, 5.87], [8.328, 2.515, 11.985], [10.466, 7.696, 15.75], [6.728, 1.001, 6.367], [0.624, 3.317, 6.115], [3.6, 10.379, 8.893], [7.709, 6.985, 9.69], [0.714, 9.513, 9.676], [6.477, 1.127, 7.995], [5.744, 1.771, 9.31], [8.447, 9.339, 17.712], [6.474, 1.208, 10.644], [1.079, 6.187, 13.22], [6.797, 8.0, 7.384], [0.569, 3.278, 9.22], [1.538, 8.068, 5.796], [9.853, 0.628, 8.065], [2.889, 5.972, 6.125], [6.051, 10.086, 5.943], [7.42, 7.388, 13.869], [1.026, 1.765, 9.626], [4.785, 4.361, 5.22], [3.897, 5.474, 11.018], [1.6, 4.25, 9.932], [10.341, 0.681, 14.81], [0.802, 0.384, 8.837], [9.567, 6.902, 5.576], [9.546, 3.444, 9.772], [7.486, 10.389, 14.398], [8.135, 6.668, 11.233], [9.976, 4.324, 5.545], [4.895, 9.647, 8.265], [7.15, 6.618, 8.178], [6.222, 2.207, 5.383], [8.743, 6.615, 14.429], [1.294, 7.107, 10.326], [7.487, 4.775, 5.111], [0.604, 3.731, 7.669], [3.409, 4.463, 6.103], [5.507, 8.925, 6.946], [6.265, 3.812, 5.67], [6.834, 1.894, 12.077], [3.189, 9.54, 10.205], [0.049, 7.833, 7.966], [8.092, 6.805, 16.945], [2.859, 7.511, 6.565], [9.399, 7.455, 11.862], [9.984, 9.557, 5.965], [6.445, 9.946, 15.546], [9.77, 0.587, 6.458], [8.997, 3.816, 21.853], [2.004, 9.067, 21.86], [7.247, 10.48, 22.338], [3.747, 1.421, 23.867], [3.826, 4.979, 20.234], [6.844, 8.536, 16.993], [2.341, 3.468, 19.735], [5.499, 2.568, 23.441], [1.972, 10.264, 18.31], [7.444, 4.996, 20.062], [3.753, 9.112, 23.818], [1.675, 8.952, 16.348], [4.507, 2.01, 16.702], [2.0, 6.345, 22.05], [7.25, 6.671, 23.862], [10.183, 5.913, 17.596], [7.249, 5.23, 22.337], [2.0, 3.817, 21.856], [3.905, 6.399, 16.272], [5.502, 3.814, 21.854], [3.748, 10.48, 22.341], [0.403, 2.153, 14.463], [8.999, 9.065, 21.856], [0.433, 1.157, 18.412], [0.251, 6.671, 23.864], [5.498, 1.093, 22.052], [7.25, 1.422, 23.863], [7.076, 10.212, 20.322], [4.014, 3.841, 16.451], [9.792, 3.052, 17.877], [8.998, 2.568, 23.438], [3.75, 3.862, 23.812], [10.17, 4.942, 15.447], [2.001, 7.816, 23.442], [2.0, 1.094, 22.052], [0.249, 1.422, 23.865], [3.751, 6.669, 23.863], [2.303, 4.902, 18.219], [10.645, 9.99, 13.742], [7.545, 7.817, 19.762], [0.249, 10.482, 22.341], [3.75, 5.23, 22.336], [8.86, 9.526, 19.655], [0.456, 0.2, 16.294], [3.956, 0.622, 18.076], [5.633, 3.772, 19.724], [9.063, 1.032, 19.134], [2.689, 4.03, 12.896], [1.899, 2.485, 17.884], [5.5, 7.817, 23.438], [1.999, 2.568, 23.44], [0.248, 9.113, 23.816], [3.775, 6.416, 18.409], [5.511, 7.478, 18.18], [10.363, 7.889, 19.624], [8.999, 1.092, 22.05], [1.907, 8.804, 19.734], [5.498, 9.065, 21.853], [5.518, 8.819, 19.807], [3.792, 10.179, 20.101], [5.5, 6.342, 22.048], [4.267, 6.472, 13.5], [7.247, 9.113, 23.813], [2.174, 7.736, 17.929], [7.249, 3.864, 23.814], [7.09, 2.492, 19.676], [0.246, 3.864, 23.811], [0.249, 5.232, 22.338], [9.0, 7.817, 23.441], [9.0, 6.344, 22.05], [2.161, 4.015, 15.646], [0.716, 4.224, 17.117], [4.123, 10.448, 14.497], [8.201, 5.052, 11.326], [5.126, 4.609, 14.93], [8.722, 0.734, 14.974], [5.053, 4.645, 17.984], [1.958, 8.475, 14.418], [3.45, 9.941, 16.418], [0.35, 10.251, 20.182], [9.061, 6.39, 19.286], [10.478, 4.039, 12.151], [10.336, 4.988, 20.115], [0.603, 2.401, 20.074], [10.528, 7.871, 13.592], [4.566, 4.616, 12.607], [3.677, 7.665, 20.011], [1.937, 5.537, 11.311], [8.002, 8.916, 13.857], [6.811, 0.693, 13.178], [0.921, 4.053, 13.94], [4.032, 2.401, 19.497], [9.035, 3.034, 19.834], [3.695, 10.156, 12.046]]}, "run_times": ["melt and quench of 2 cells with the learned potential PET-MAD, 64 runs (166 atoms): 2,075 to 6,027 s each on 4 vCPUs (AMD EPYC, Intel Xeon).", "r²SCAN relaxation, 120 runs (166 atoms): 161 to 1,134 s each on 16 vCPUs (AMD EPYC, Intel Xeon).", "HSE06 single point, 3 runs (166 atoms): 475 to 554 s each on 16 vCPUs (AMD EPYC)."]}